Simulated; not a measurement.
{"formula": "AgNTe2", "space_group": "Cmmm", "property": "plasma frequency and Fermi velocity", "method": {"name": "r²SCAN+rVV10", "program": "The DFT code and BoltzTraP2 26.3.1", "known_error": "In our tests on 28 metals, its plasma frequencies missed the measured ones by 13% in the median and were mostly too high, most of all in the magnets Fe and FeSn, at 1.7 and 2.6 times the measured."}, "notes": ["BoltzTraP2 interpolated the bands from 9251 irreducible k-points. The sums over the Fermi surface are at 300 K, without spin–orbit coupling. The plasma frequency is Drude's, unscreened. All electrons are taken to have one mean free path λ, which isn't calculated. Correlations that make electrons heavier are left out."], "caution": "Some of these results are doubtful; see the notes after them.", "values": {"plasma_frequency_eV": 4.55, "rms_fermi_velocity_1e5_m_per_s": 9.05, "resistivity_times_mean_free_path_1e-16_ohm_m2": 24.6, "lowest_plasma_frequency_eV": null, "highest_plasma_frequency_eV": 6.99, "resistivity_times_mean_free_path_along_best_axis_1e-16_ohm_m2": 12.6, "resistivity_times_mean_free_path_along_worst_axis_1e-16_ohm_m2": null}, "structure": {"cell": {"a": 6.016, "b": 7.863, "c": 10.282}, "sites": [["Ag", "4g", 0.2495, 0, 0], ["N", "4h", 0.409, 0, 0.5], ["Te", "8m", 0.25, 0.25, 0.1917]], "relaxed_in": "r²SCAN+rVV10", "starting_structure": "a calculated one from the Alexandria database"}, "ground_state": {"method": "r²SCAN+rVV10", "program": "dft", "energy_above_hull_meV_per_atom": 105, "magnetic_order": "none"}, "notes_on_the_results": {"notes": ["The plasma frequency is 6.99 eV along a, 3.62 along b and 0.37 along c, with a root mean square of 4.55. On their own k-mesh, these sums have 0.29 states per eV and atom at the Fermi level.", "The resistivity times λ is 12.6 × 10⁻¹⁶ Ω m² along a, 23.6 along b and 2700 along c, with a harmonic mean of 24.6. A product of over 999 isn't given as a value, since it is only rough, and the k-mesh's noise can make it far too low.", "The figures for the poorest direction aren't settled, since a plasma frequency differs by 0.15 eV between the two densest k-meshes that were used.", "The remaining notes are on the crystal's structure and ground state.", "The crystal's relaxation began in space group P-1 with 8 atoms in the primitive cell, and ended within 0.03 Å of the higher symmetry of space group Cmmm."]}, "run_times": {"this_property": ["r²SCAN+rVV10 single point with band energies, 15 runs (8 atoms, 192 k-points): from 13 s (bands at 169 k-points) to 44 s (bands at 1,542 k-points) on 16 vCPUs (AMD EPYC), summing to 7.7 min.", "BoltzTraP2, band interpolation and Boltzmann transport, 3 runs (8 atoms, 6 bands): from 6 s (169 irreducible k-points) to 11 s (1,126 irreducible k-points) on 4 vCPUs (AMD EPYC), summing to 25 s.", "BoltzTraP2, band interpolation and Boltzmann transport, 2 runs (8 atoms, 6 bands): 24 s (3,278 irreducible k-points) and 2.8 min (9,251 irreducible k-points) on 32 vCPUs (AMD EPYC).", "Together these used 3.8 vCPU-hours."]}}